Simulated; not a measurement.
{"material": "amorphous Zr₅₈Hf₂₇La₁₅ oxide", "nominal_atomic_percent": {"Hf": 9.23, "La": 5.13, "O": 65.81, "Zr": 19.83}, "how_its_cells_were_made": "The learned potential PET-MAD-S 1.6 cooled 6 melts of about 100 atoms (starting temperature 4100 to 4500 K) at 90 to 98 K/ps, with its pressure corrected to DFT's, to 45% of their starting temperature, and then to 300 K in a few ps. VASP, in r²SCAN+rVV10 without spin, then relaxed each glass's atoms and volume at 0 K. Springs kept the hot anions from pairing. So fast a quench leaves more disorder than a real glass has, and the composition may really crystallise or unmix.", "cell": "Number 5 of 6. One cell's values scatter about the glass's.", "atoms_in_the_cell": {"Hf": 9, "La": 6, "O": 65, "Zr": 19}, "structure": {"method": "A learned potential's quench, last relaxed in r²SCAN+rVV10 by our DFT code.", "cubic_cell_side_angstrom": 10.888, "positions_angstrom": {"Hf": [[2.62, 2.52, 10.82], [8.18, 0.4, 0.02], [1.16, 0.27, 7.52], [3.97, 7.08, 3.5], [10.21, 0.66, 5.1], [5.14, 4.48, 1.23], [9.34, 8.33, 0.43], [6.9, 8.3, 8.95], [8.27, 3.84, 5.89]], "La": [[8.05, 2.66, 2.62], [7.61, 0.33, 7.21], [0.76, 5.75, 0.34], [2.32, 9.43, 0.39], [1.98, 3.85, 7.37], [8.03, 6.34, 3.03]], "O": [[10.16, 7.17, 4.01], [6.54, 5.17, 4.88], [3.65, 4.86, 8.83], [9.6, 2.1, 0.73], [3.21, 2.18, 8.81], [4.89, 8.2, 10.26], [10.18, 1.58, 3.34], [8.65, 6.15, 6.1], [5.37, 8.66, 3.06], [10.37, 7.48, 9.7], [6.91, 2.59, 4.92], [1.3, 0.89, 5.54], [7.08, 4.15, 7.52], [5.49, 2.95, 2.54], [8.0, 6.49, 8.68], [2.99, 4.38, 1.14], [4.67, 2.82, 0.03], [3.02, 7.85, 7.62], [3.21, 10.75, 7.33], [5.59, 7.05, 7.86], [4.48, 3.68, 6.63], [1.65, 4.2, 5.03], [0.93, 5.76, 8.36], [5.66, 10.37, 5.49], [6.22, 10.38, 0.26], [9.14, 4.39, 4.06], [7.12, 0.49, 2.55], [9.78, 10.34, 0.95], [7.07, 2.0, 0.46], [1.0, 1.16, 10.67], [7.29, 7.39, 10.82], [9.3, 6.25, 0.95], [0.5, 2.02, 8.05], [4.84, 7.43, 5.34], [0.62, 4.79, 2.68], [9.47, 4.42, 9.56], [10.3, 4.4, 6.54], [0.28, 8.09, 1.42], [8.43, 10.42, 5.05], [4.07, 4.96, 3.54], [2.95, 9.5, 4.78], [10.69, 7.53, 6.86], [9.1, 1.98, 6.15], [7.51, 8.0, 4.67], [3.46, 2.35, 4.31], [3.7, 0.47, 10.83], [8.82, 1.22, 9.2], [1.46, 10.4, 2.52], [2.01, 2.04, 2.07], [7.85, 8.62, 2.0], [1.35, 9.78, 9.04], [1.96, 6.81, 4.24], [4.36, 0.2, 2.72], [2.85, 8.06, 2.16], [1.14, 3.68, 10.15], [10.74, 9.59, 4.47], [7.24, 4.68, 1.48], [5.59, 9.8, 8.15], [10.31, 10.34, 6.93], [2.26, 7.31, 10.14], [5.88, 5.0, 10.14], [5.9, 1.65, 8.4], [7.81, 8.62, 7.13], [5.21, 6.51, 1.79], [8.32, 9.51, 9.81]], "Zr": [[0.06, 5.33, 4.6], [10.34, 2.51, 9.71], [9.37, 8.51, 5.62], [1.01, 8.36, 3.33], [6.76, 9.92, 3.88], [4.4, 0.45, 8.89], [5.34, 3.63, 8.49], [5.14, 3.51, 4.74], [7.89, 5.41, 10.49], [5.94, 8.42, 1.13], [1.08, 7.88, 8.42], [4.21, 9.18, 6.33], [6.68, 6.74, 6.17], [2.8, 0.45, 3.85], [0.17, 0.93, 1.65], [3.97, 6.79, 9.09], [5.37, 1.17, 1.25], [2.36, 3.81, 3.13], [9.79, 5.88, 7.89]]}}, "density": {"method": "The volume that VASP's r²SCAN+rVV10 gave after the learned potential's quench.", "known_error": "It was 4% from the measured density (root mean square) in 45 oxide glasses and dense films.", "g_per_cm3": 6.71}, "thermal_conductivity": {"method": "Calculated by the harmonic theory of Allen and Feldman, in r²SCAN+rVV10 without spin, by our plane-wave PAW DFT code. That relaxed the cell's atoms again at its volume, to 0.003 eV/Å, and found its force constants by perturbation theory, at 500 eV and Γ. They were interpolated to 4×4×4 wavevectors, with the long-ranged forces of the Born charges. A mode's diffusivity sums its couplings to the others by the heat flux, and we gave that sum's delta function a Gaussian's standard deviation of 1.1 meV, which is four spacings of the lower half of the modes. The modes have Bose–Einstein statistics, and the structure is frozen at every temperature. Anharmonicity, the long free paths of sound waves, any electrons' heat and a film's interfaces are left out.", "known_error": "It usually reads low, and it failed its check on films. For about 55 bulk oxide glasses at room temperature, it gave a median 0.8 of the measured value, and 0.65 to 1.1 for eight in ten. About a quarter of those were measured as diffusivities, which we multiplied by our own heat capacities. For 19 oxide and nitride films the median was 0.8 too, but that range was 0.5 to 1.6, and it predicted the changes between one laboratory's films no better than assuming none. In–Zn and In–Ga–Zn oxides read 0.45 to 0.75, and no oxide of Hf or Zr could be checked. Other temperatures are nearly unchecked, and the cold values can be much lower still, as Si₃N₄'s was at 100 K.", "at_300_k_w_per_m_k": 0.887, "along_x_y_and_z_at_300_k_w_per_m_k": [0.96, 0.867, 0.832], "by_temperature_w_per_m_k": {"100 K": 0.448, "150 K": 0.621, "200 K": 0.743, "250 K": 0.828, "300 K": 0.887, "400 K": 0.958, "500 K": 0.996, "600 K": 1.02}}, "dielectric_response": {"method": "Perturbation theory in r²SCAN+rVV10 by our DFT code, on a shifted 2×2×2 mesh, with the ions' part from the harmonic modes at Γ. One soft mode can dominate that part in a cell.", "known_error": "These weren't themselves checked against measurements. In 356 oxide cells both constants were a median 2% above those of a method in VASP, whose static constant erred by about 25% against measured oxides. That one was 1.6 to 1.8 times too high for five of nine films with much La or Zr, and only 0.4 to 0.6 of the four highest measured constants, those of Nb₂O₅, SrTa₂O₆, LaLuO₃ and a bismuth borate.", "electronic_dielectric_constant": 4.54, "static_dielectric_constant": 25.3, "mean_born_charges_e": {"Hf": 4.98, "La": 4.34, "O": -2.58, "Zr": 5.11}}, "run_times": ["r²SCAN+rVV10 relaxation, perturbation theory with a field and Allen–Feldman sums in our DFT code (99 atoms): 658 s on 16 vCPUs (AMD EPYC)."]}